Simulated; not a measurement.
{"formula": "Y3InO", "space_group": "Pm-3m", "property": "shifts of the vibrations at Γ with pressure", "method": {"name": "harmonic modes at Γ, from force constants by perturbation theory in r²SCAN, in cells with 2% less and more volume, with the shape and atoms relaxed", "program": "The DFT code, with our own scripts for the modes and their slopes", "known_error": "In our only test on a metal, Sb, the slope was nearly twice the measured one, while in 14 insulators without moments, half of 62 measured slopes, all under 10 cm⁻¹ per GPa, were met within 0.4."}, "notes": ["A Grüneisen parameter is −d ln ν/d ln V, and a slope is that times the frequency over the bulk modulus, both at zero pressure and 0 K.", "In our tests, two codes' Grüneisen parameters differed by up to 0.15 for lines above 170 cm⁻¹, and mostly by up to 0.4 for those from 90 to 150, and none under 90 was compared. For a line near 90 cm⁻¹ that pressure softens fast, they were −5.9 and −4.4.", "In our tests on 20 non-magnetic metals in r²SCAN, 1.5 times the k-points along each axis changed the highest line's Grüneisen parameter by 3% or less in 18, and by 10 and 14% in the other two.", "The k-points can move a metal's low modes far: in our tests a denser mesh raised one by half in one metal, and made a large imaginary one real in another."], "caution": "Some of these results are doubtful; see the notes after them.", "values": {"highest_mode_slope_cm-1_per_GPa": 10.1, "highest_mode_gruneisen_parameter": 2.28, "least_gruneisen_parameter_of_modes_from_50_cm-1": 0.9, "modes": [{"frequency_cm-1": 113, "symmetry": "T1u", "allowed_in": "infrared", "gruneisen_parameter": 2.0, "slope_cm-1_per_GPa": 2.7, "kinetic_energy_and_motion": "In 71%, Y 29%"}, {"frequency_cm-1": 153, "symmetry": "T2u", "allowed_in": "neither Raman nor infrared", "gruneisen_parameter": 0.9, "slope_cm-1_per_GPa": 1.6, "kinetic_energy_and_motion": "Y 100%"}, {"frequency_cm-1": 185, "symmetry": "T1u", "allowed_in": "infrared", "gruneisen_parameter": 1.01, "slope_cm-1_per_GPa": 2.1, "kinetic_energy_and_motion": "Y 94%"}, {"frequency_cm-1": 387, "symmetry": "T1u", "allowed_in": "infrared", "gruneisen_parameter": 2.28, "slope_cm-1_per_GPa": 10.1, "kinetic_energy_and_motion": "O 89%; stretches Y–O"}], "bulk_modulus_GPa": 87}, "structure": {"cell": {"a": 4.771}, "sites": [["Y", "3c", 0, 0.5, 0.5], ["In", "1a", 0, 0, 0], ["O", "1b", 0.5, 0.5, 0.5]], "relaxed_in": "r²SCAN", "starting_structure": "a calculated one, made by putting other elements into a structure from the Materials Project or the Crystallography Open Database and relaxing it with the learned potential PET-OMat"}, "ground_state": {"method": "r²SCAN", "program": "dft", "energy_above_hull_meV_per_atom": 14, "magnetic_order": "none"}, "notes_on_the_results": {"notes": ["If it's really a metal, free electrons largely hide the infrared lines.", "A separate calculation of its harmonic spectrum, by frozen waves, found no imaginary mode at its own wavevectors."]}, "run_times": {"this_property": ["r²SCAN relaxation in a fixed cell, 3 runs (5 atoms, 864 k-points, 1 step): 7 s each on 4 vCPUs (Intel Xeon), summing to 21 s.", "r²SCAN DFPT Γ-point phonons with their ground state, 3 runs (5 atoms, 864 k-points): 90 to 99 s each on 16 vCPUs (Intel Xeon), summing to 4.7 min.", "Together these used 77 vCPU-minutes."]}}